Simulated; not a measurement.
{"formula": "C17H12MnNO4", "space_group": "P-1", "property": "electric field gradients and quadrupole couplings", "method": {"name": "r²SCAN+rVV10", "program": "dft", "known_error": "In our tests on 74 crystals, 83 quadrupole couplings of various elements lay typically 10% from the measured ones, and within 25% four times in five, though small ones can be far off."}, "notes": ["The gradients are for atoms at rest. Vzz is the tensor's principal value of largest size. A coupling is the size of eQVzz/h, for the isotope's tabulated quadrupole moment Q (Stone, IAEA, INDC(NDS)-0833, 2021). A site's number counts its element's sites in the structure's order.", "Our tests had no ²H, and no ¹⁴N in a molecule. Where water or a CH₃, NH₃ or NH₄ group turns, a measured coupling is an average, and can be far smaller.", "The remaining notes are on the crystal's structure and ground state.", "In a crystal of molecules, the gap in r²SCAN+rVV10 was typically 35 to 45% narrower than by G₀W₀ in our tests."], "caution": "Some of these results are doubtful; see the notes after them.", "structure": {"cell": {"a": 7.41, "b": 9.357, "c": 11.104, "alpha": 103.68, "beta": 101.25, "gamma": 98.83}, "sites": [["N", "2i", 0.1689, 0.2701, 0.0633], ["H", "2i", 0.0825, 0.6791, 0.4469], ["H", "2i", 0.1205, 0.4339, 0.7704], ["H", "2i", 0.2702, 0.9413, 0.5027], ["H", "2i", 0.2698, 0.0782, 0.3391], ["H", "2i", 0.252, 0.4822, 0.5405], ["H", "2i", 0.2877, 0.3963, 0.9602], ["H", "2i", 0.2941, 0.565, 0.1764], ["H", "2i", 0.2695, 0.234, 0.5767], ["H", "2i", 0.3377, 0.7587, 0.6328], ["H", "2i", 0.3904, 0.1269, 0.18], ["H", "2i", 0.458, 0.2134, 0.6933], ["H", "2i", 0.4951, 0.2379, 0.5468], ["Mn", "2i", 0.0637, 0.8639, 0.9131], ["C", "2i", -0.0094, 0.2329, 0.2516], ["C", "2i", 0.0302, 0.2477, 0.8415], ["C", "2i", 0.029, 0.3239, 0.7466], ["C", "2i", 0.0822, 0.7401, 0.3755], ["C", "2i", 0.0856, 0.8975, 0.1878], ["C", "2i", 0.1692, 0.3113, 0.9604], ["C", "2i", 0.1873, 0.8865, 0.4059], ["C", "2i", 0.2084, 0.7376, 0.9474], ["C", "2i", 0.1885, 0.9645, 0.3142], ["C", "2i", 0.2654, 0.9809, 0.8938], ["C", "2i", 0.3263, 0.339, 0.169], ["C", "2i", 0.3762, 0.4949, 0.2187], ["C", "2i", 0.3698, 0.5323, 0.6227], ["C", "2i", 0.4192, 0.6875, 0.6738], ["C", "2i", 0.4198, 0.2717, 0.6208], ["C", "2i", 0.4289, 0.2471, 0.2222], ["C", "2i", 0.4712, 0.4391, 0.6764], ["O", "2i", 0.0251, 0.3002, 0.3577], ["O", "2i", 0.0925, 0.9724, 0.0996], ["O", "2i", 0.3073, 0.6582, 0.9695], ["O", "2i", 0.3951, 0.0497, 0.8755]], "relaxed_in": "r²SCAN+rVV10", "starting_structure": "a measured one from the Crystallography Open Database"}, "values": {"sites": {"N": {"Vzz_1e21_V_per_m2": -4.75, "asymmetry": 0.26, "isotope": "14N", "quadrupole_coupling_size_MHz": 2.35, "highest_NQR_line_MHz": 1.91}, "H1": {"Vzz_1e21_V_per_m2": 2.92, "asymmetry": 0.08, "isotope": "2H", "quadrupole_coupling_size_MHz": 0.201, "highest_NQR_line_MHz": 0.155}, "H2": {"Vzz_1e21_V_per_m2": 2.83, "asymmetry": 0.06, "isotope": "2H", "quadrupole_coupling_size_MHz": 0.196, "highest_NQR_line_MHz": 0.15}, "H3": {"Vzz_1e21_V_per_m2": 2.86, "asymmetry": 0.06, "isotope": "2H", "quadrupole_coupling_size_MHz": 0.198, "highest_NQR_line_MHz": 0.151}, "H4": {"Vzz_1e21_V_per_m2": 2.88, "asymmetry": 0.07, "isotope": "2H", "quadrupole_coupling_size_MHz": 0.199, "highest_NQR_line_MHz": 0.153}, "H5": {"Vzz_1e21_V_per_m2": 2.86, "asymmetry": 0.07, "isotope": "2H", "quadrupole_coupling_size_MHz": 0.197, "highest_NQR_line_MHz": 0.152}, "H6": {"Vzz_1e21_V_per_m2": 2.65, "asymmetry": 0.08, "isotope": "2H", "quadrupole_coupling_size_MHz": 0.183, "highest_NQR_line_MHz": 0.141}, "H7": {"Vzz_1e21_V_per_m2": 2.86, "asymmetry": 0.08, "isotope": "2H", "quadrupole_coupling_size_MHz": 0.197, "highest_NQR_line_MHz": 0.152}, "H8": {"Vzz_1e21_V_per_m2": 2.79, "asymmetry": 0.04, "isotope": "2H", "quadrupole_coupling_size_MHz": 0.193, "highest_NQR_line_MHz": 0.146}, "H9": {"Vzz_1e21_V_per_m2": 2.92, "asymmetry": 0.05, "isotope": "2H", "quadrupole_coupling_size_MHz": 0.201, "highest_NQR_line_MHz": 0.154}, "H10": {"Vzz_1e21_V_per_m2": 2.87, "asymmetry": 0.06, "isotope": "2H", "quadrupole_coupling_size_MHz": 0.198, "highest_NQR_line_MHz": 0.152}, "H11": {"Vzz_1e21_V_per_m2": 2.78, "asymmetry": 0.04, "isotope": "2H", "quadrupole_coupling_size_MHz": 0.192, "highest_NQR_line_MHz": 0.146}, "H12": {"Vzz_1e21_V_per_m2": 2.8, "asymmetry": 0.03, "isotope": "2H", "quadrupole_coupling_size_MHz": 0.193, "highest_NQR_line_MHz": 0.146}, "Mn": {"Vzz_1e21_V_per_m2": 4.53, "asymmetry": 0.66, "Vzz_axis": "at 40° to its shortest bond (to C)", "isotope": "55Mn", "quadrupole_coupling_size_MHz": 36.2, "highest_NQR_line_MHz": 10.1}, "C1": {"Vzz_1e21_V_per_m2": -6.48, "asymmetry": 0.03}, "C2": {"Vzz_1e21_V_per_m2": 1.57, "asymmetry": 0.6}, "C3": {"Vzz_1e21_V_per_m2": 3.24, "asymmetry": 0.25}, "C4": {"Vzz_1e21_V_per_m2": 2.49, "asymmetry": 0.1}, "C5": {"Vzz_1e21_V_per_m2": -3.22, "asymmetry": 0.39}, "C6": {"Vzz_1e21_V_per_m2": 3.77, "asymmetry": 0.34}, "C7": {"Vzz_1e21_V_per_m2": 3.36, "asymmetry": 0.15}, "C8": {"Vzz_1e21_V_per_m2": -6.45, "asymmetry": 0.04}, "C9": {"Vzz_1e21_V_per_m2": 2.24, "asymmetry": 0.24}, "C10": {"Vzz_1e21_V_per_m2": -6.67, "asymmetry": 0.03}, "C11": {"Vzz_1e21_V_per_m2": -2.85, "asymmetry": 0.27}, "C12": {"Vzz_1e21_V_per_m2": 2.27, "asymmetry": 0.23}, "C13": {"Vzz_1e21_V_per_m2": 2.69, "asymmetry": 0.12}, "C14": {"Vzz_1e21_V_per_m2": 2.9, "asymmetry": 0.22}, "C15": {"Vzz_1e21_V_per_m2": 0.75, "asymmetry": 0.48}, "C16": {"Vzz_1e21_V_per_m2": 2.57, "asymmetry": 0.2}, "C17": {"Vzz_1e21_V_per_m2": 3.1, "asymmetry": 0.25}, "O1": {"Vzz_1e21_V_per_m2": -0.23, "asymmetry": 0.34, "isotope": "17O", "quadrupole_coupling_size_MHz": 0.139, "highest_NQR_line_MHz": 0.041}, "O2": {"Vzz_1e21_V_per_m2": -13.4, "asymmetry": 1.0, "isotope": "17O", "quadrupole_coupling_size_MHz": 8.32, "highest_NQR_line_MHz": 2.2}, "O3": {"Vzz_1e21_V_per_m2": 0.45, "asymmetry": 0.1, "isotope": "17O", "quadrupole_coupling_size_MHz": 0.281, "highest_NQR_line_MHz": 0.084}, "O4": {"Vzz_1e21_V_per_m2": -0.7, "asymmetry": 0.54, "isotope": "17O", "quadrupole_coupling_size_MHz": 0.433, "highest_NQR_line_MHz": 0.124}}}, "ground_state": {"method": "r²SCAN+rVV10", "program": "dft", "energy_above_hull_meV_per_atom": 246, "magnetic_order": "none"}, "notes_on_the_results": {"notes": ["By Löwdin's projections, Mn's d orbitals hold 5.84 electrons, and dxy + dx²−y² − (dxz + dyz)/2 − dz² is +0.21, with z along the axis of Vzz. These counts move charge from anions to cations, so they compare only between sites with like neighbours, and to about 0.03 electron. A positive imbalance makes Vzz more positive, but uneven p orbitals, which aren't counted, often outweigh it.", "Where the asymmetry is near 1, Vzz's sign and axis say little.", "The remaining notes are on the crystal's structure and ground state.", "Its volume ends 6% smaller than in the measured structure from which it began. The calculation leaves out thermal and zero-point expansion."]}, "run_times": {"this_property": ["r²SCAN+rVV10 single point with electric field gradients (70 atoms, 60 k-points): 37 s on 16 vCPUs (Intel Xeon).", "r²SCAN+rVV10 single point (70 atoms, 60 k-points): 29 s on 16 vCPUs (AMD EPYC).", "Together these used 18 vCPU-minutes."]}}